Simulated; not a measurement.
{"formula": "Ba3Tb2P4S16", "space_group": "Pbcn", "property": "relaxed structure and ground state", "method": {"name": "r²SCAN", "program": "our DFT code", "in_general": "The crystal is relaxed with density functional theory in our DFT code, a plane-wave PAW code, using r²SCAN, a meta-GGA functional, with spin. DFT starts from a learned potential's guess (PET-MAD or PET-OMat) where that lies near the starting structure, and from the starting structure too where the guess goes far. A few collinear magnetic orders are tried wherever a moment survives, and the relaxation keeps the starting symmetry unless such an order lowers it. All this is at 0 K, for perfectly ordered crystals, without zero-point energy, spin–orbit coupling, a Hubbard U or long-range dispersion forces.", "caveats": ["Holding 4f in the core leaves false steps in formation energy. Beyond La's own error against measurement, our sesquioxides in plain r²SCAN are bound too weakly by 0.4 eV for each Pr, 0.25 for Nd and 0.1 for Sm, and too strongly by up to 0.1 for Tb to Er and 0.2 for Tm.", "The steps are smaller in alloys. The energy above competing phases mostly cancels these steps. A frozen 4f shell overstates the lanthanides' contraction. In our r²SCAN tests against measured cells, insulators' volumes were typically 2% too large with Pr or Nd and 1 to 2% too small with Dy to Tm, against 0.5% too large with Y, La or Lu.", "Our PAW files hold the 4f electrons of Tb in the core, as those of a trivalent ion, so its 4f moments and levels are left out unless a method treats that shell by name."]}, "notes": ["Tb is calculated as trivalent, with its 4f electrons held in the core, so their moment and levels are left out. Its PAW file is pslibrary's, regenerated by Quantum ESPRESSO 7.5's atomic code with an added f projector that was set by agreement with VASP.", "Holding 4f in the core leaves false steps in formation energy. Beyond La's own error against measurement, our sesquioxides in plain r²SCAN are bound too weakly by 0.4 eV for each Pr, 0.25 for Nd and 0.1 for Sm, and too strongly by up to 0.1 for Tb to Er and 0.2 for Tm. Gd's and Lu's, with 4f in the valence, are 0.15 and 0.2 too weak on that scale. The steps are smaller in alloys. The energy above competing phases mostly cancels these steps. A frozen 4f shell overstates the lanthanides' contraction. In our r²SCAN tests against measured cells, insulators' volumes were typically 2% too large with Pr or Nd and 1 to 2% too small with Dy to Tm, against 0.5% too large with Y, La or Lu."], "values": {"volume_Å3_per_atom": 25.43, "density_g_per_cm3": 3.57, "band_gap_eV": 2.73, "least_direct_gap_eV": 2.74, "magnetic_order_without_4f_moments": "none"}, "structure": {"cell": {"a": 19.291, "b": 10.359, "c": 12.725}, "sites": [["Ba", "4c", 0, 0.1171, 0.25], ["Ba", "8d", 0.2272, 0.2107, 0.6082], ["Tb", "8d", 0.0735, 0.372, 0.8875], ["P", "8d", 0.1028, 0.4956, 0.1399], ["P", "8d", 0.131, 0.0625, 0.9515], ["S", "8d", 0.017, 0.388, 0.0996], ["S", "8d", 0.0322, 0.1192, 0.9147], ["S", "8d", 0.0688, 0.3204, 0.6691], ["S", "8d", 0.1467, 0.0695, 0.1119], ["S", "8d", 0.1498, 0.1151, 0.3943], ["S", "8d", 0.152, 0.4342, 0.2691], ["S", "8d", 0.1677, 0.4945, 0.5147], ["S", "8d", 0.1918, 0.2076, 0.8865]], "relaxed_in": "r²SCAN", "starting_structure": "a measured one from the Crystallography Open Database", "before_relaxation": {"space_group": "Pbcn", "cell": {"a": 19.113, "b": 10.261, "c": 12.616}, "sites": [["Ba", "4c", 0, 0.1196, 0.25], ["Ba", "8d", 0.2278, 0.2111, 0.6112], ["Tb", "8d", 0.0736, 0.3715, 0.887], ["P", "8d", 0.1027, 0.4954, 0.1397], ["P", "8d", 0.1312, 0.0609, 0.9514], ["S", "8d", 0.0163, 0.3868, 0.1001], ["S", "8d", 0.0316, 0.1175, 0.9142], ["S", "8d", 0.0695, 0.3189, 0.6675], ["S", "8d", 0.1469, 0.0689, 0.1127], ["S", "8d", 0.1503, 0.1181, 0.3945], ["S", "8d", 0.1528, 0.4327, 0.2698], ["S", "8d", 0.1684, 0.4938, 0.5139], ["S", "8d", 0.1929, 0.2058, 0.8854]]}}, "measured": ["The calculation began from the structure of COD 4000674 (Klawitter et al., Chemistry of Materials, 2005, doi:10.1021/cm051860n)."], "notes_on_the_results": {"notes": ["Relaxed Ba₃Tb₂P₄S₁₆: space group Pbcn, 100 atoms in the primitive cell, 25.43 Å³ per atom, 3.57 g/cm³", "Neighbours: Ba1 has 8 S at 3.28 to 3.42 Å [distorted BaS₈ cube]. Ba2 has 9 S at 3.25 to 3.61 Å. Tb has 8 S at 2.76 to 3.04 Å. P1 and P2 have 4 S at 2.00 to 2.08 Å. S1 and S3 have 1 P at 2.05 to 2.06 Å, 2 Tb at 2.83 to 3.04 Å and 1 Ba at 3.35 to 3.41 Å. S2 and S6 have 1 P at 2.00 to 2.05 Å, 1 Tb at 2.76 to 2.93 Å and 1 Ba at 3.28 to 3.45 Å. S4 has 1 P at 2.06 Å and 3 Ba (1 at 3.29, 1 at 3.33 and 1 at 3.37 Å). S5 has 1 P at 2.01 Å and 2 Ba at 3.26 and 3.42 Å. S7 and S8 have 1 P at 2.03 to 2.08 Å, 1 Tb at 2.80 to 2.85 Å and 2 Ba at 3.25 to 3.61 Å. The shortest Ba–P distance is 3.90 Å.", "Formation energy: −1.388 eV per atom, from bcc Ba (space group Im-3m), hcp Tb (space group P6_3/mmc; taken without spin, though weak 5d moments would lower it by about 20 meV per atom), black P (space group Cmce; measured enthalpies usually start from red P or else from white P, which lies higher) and orthorhombic S₈ (space group Fddd).", "Magnetism: no moments survive from a start with parallel spins. Tb's 4f moment is left out, since its 4f electrons are held in the core.", "Band gap (r²SCAN): 2.73 eV, indirect, from Γ to a point near k = (0.06, 0.19, 0.21). At their nearest, the two edges' k-points lie 0.16 Å⁻¹ apart. The least direct gap is 2.74 eV, at a point near k = (0, 0, 0.17). Here k is in the reciprocal axes of the conventional cell."]}, "run_times": {"this_calculation": ["The learned potential PET-OMat, first guess at the structure, which DFT may not use (100 atoms): 12 s on 4 vCPUs (Intel Xeon).", "Our DFT code, r²SCAN single point, 2 runs (100 atoms): 37 s (4 k-points, spin-polarised) and 48 s (18 k-points) on 16 vCPUs (AMD EPYC).", "Our DFT code, r²SCAN relaxation (100 atoms, 4 k-points, 6 steps): 55 s on 16 vCPUs (Intel Xeon).", "Our DFT code, r²SCAN single point with band energies, 3 runs (100 atoms, 4 k-points): from 61 s (bands at 17 k-points) to 1.8 min (bands at 36 k-points) on 16 vCPUs, summing to 4.2 min.", "Together these used 1.8 vCPU-hours."]}}